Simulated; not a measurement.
{"formula": "NpI4Cl", "space_group": "I4/m", "property": "Mössbauer parameters", "of": {"nucleus": "237Np"}, "method": {"name": "r²SCAN+rVV10", "program": "dft", "known_error": "In our tests its isomer shifts missed 6 measured ones by 6 mm/s on average, of a range of 92."}, "notes": ["The parameters are for atoms at rest. They are calculated with harder PAW data than usual. Velocities are for the γ ray of 59.54 keV. The coupling is eQVzz, for the ground level's tabulated quadrupole moment Q of +3886 mb (Stone, IAEA, INDC(NDS)-0833, 2021).", "The isomer shift is against NpAl₂, from the density at the nucleus by a straight line that is fitted to the measured shifts of 6 sites. So few sites, of which only one is in a metal, make the known error itself unsure. The one of Np(VI) was missed by 16 mm/s when it was left out of the fit. We haven't compared this nucleus's calculated couplings with measured ones.", "Spin–orbit coupling is left out, which can move the gradients at and beside Np and I. In our tests it moved some heavy elements' by next to nothing, and Bi's in Bi₂Se₃ by over half.", "The gradients are those of the magnetic state, whose order, uneven filling of the orbitals or slight distortion can give a site a gradient or an asymmetry that the structure's symmetry forbids.", "The remaining notes are on the crystal's structure and ground state.", "A partly filled 5f shell has several states in r²SCAN, and a calculation can end in one that is up to 0.1 eV per atom above the lowest, with another gap and another ranking of the magnetic orders.", "The ground state's moments on neptunium are the spins alone, without the orbital moments that spin–orbit coupling brings. The real moments on neptunium, and their order, may be quite different, or they may vanish.", "r²SCAN puts the filled 5f levels of neptunium too high and the empty ones too low, so the real gap may be much wider than r²SCAN's, as it was by 1.5 to 2 eV in our tests of three dioxides.", "r²SCAN+rVV10 can choose the wrong magnetic order, or give one to a crystal that really has none."], "caution": "The crystal's structure or ground state is in some doubt; see the notes after the results.", "values": {"sites": {"Np": {"isomer_shift_mm_per_s": -8, "quadrupole_coupling_mm_per_s": null}}}, "structure": {"cell": {"a": 9.559, "c": 5.367}, "sites": [["Np", "2a", 0, 0, 0], ["I", "8h", 0.0856, 0.2884, 0], ["Cl", "2b", 0, 0, 0.5]], "relaxed_in": "r²SCAN+rVV10", "starting_structure": "a calculated one from the Alexandria database"}, "ground_state": {"method": "r²SCAN+rVV10", "program": "dft", "energy_above_hull_meV_per_atom": 157, "magnetic_order": "antiferromagnetic", "kind_of_order_is_decided_in_this_method": false}, "notes_on_the_results": {"notes": ["At Np the calculation gives a quadrupole coupling eQVzz of −10.94 mm/s, from Vzz = −5.59 at right angles to c and η = 0.82, with Vzz in 10²¹ V/m².", "No quadrupole coupling is given as a value, since the f shell may be partly filled, and this calculation can't be relied on for which of its orbitals are filled.", "No hyperfine field is given, since at Np it usually comes mostly from the 5f electrons' orbital moment, which needs spin–orbit coupling.", "The remaining notes are on the crystal's structure and ground state.", "The magnetic order is undecided, since the lowest states are too close to rank with confidence.", "The gap depends on the order: in r²SCAN+rVV10 and on the same k-points, another state, with a net moment of 2.0 μB per formula unit, has a gap that is 0.11 eV narrower.", "In its magnetic order, a distortion strains the crystal by up to 0.4%, which is averaged out in the structure that is given."]}, "run_times": {"this_property": ["r²SCAN+rVV10 single point with electric field gradients (12 atoms, 80 k-points, spin-polarised, 800 eV cutoff): 7.0 min on 16 vCPUs (Intel Xeon)."]}}